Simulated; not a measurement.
{"material": "amorphous SiO₂/largely crystalline HfO₂ with an oxide layer of 75% Mo and 25% La", "family": "dipole layers between amorphous silica and largely crystalline hafnia", "design": {"dopant": "Mo", "codopant": "La", "share": 25}, "added_cations_1e14_per_cm2": {"La": 1.81, "Mo": 5.44}, "method": "Learned potentials made this structure. NEP89 quenched the two films, and PET-MAD relaxed them, and then, with every mass set to 25 u, melted the middle of the stack at 5000 K, held it at 3200 K for 4.5 ps, cooled it to 1400 K in 9 ps and then to 100 K, and relaxed it. r²SCAN at 500 eV (PAW, Γ point, dipole correction) then relaxed it for up to 12 steps, towards 0.12 eV/Å. Atoms tagged 0 stayed where the potentials put them, and those tagged 2 moved as one body. The undoped stacks' and crystalline oxides' values were calculated beforehand in the DFT code, with the same PAW files. A threshold shift is the vacuum step of a blank, which is the same stack with a layer of HfO₂, less this stack's.", "check_against_measurements": "This method missed its check: for six elements, differences between mean shifts were 0.32 V off, where 0.25 was allowed and predicting no change gives 0.44. That supports a large change's direction, and not its size. The other quantities are unchecked. No measured shift was compared for Mo.", "limits": "There is no silicon channel, gate metal or fixed charge, and the layer was put at the interface by hand. The potentials have no explicit long-range electrostatics. PET-MAD's energies favour large dipoles more than r²SCAN's do, so it probably exaggerates differences between layers. The slab's free faces can set its gap. The melt's height is fixed by an assumed volume for each oxide, which the added thickness mostly repeats.", "note": "This is one small glass. Its step scatters from glass to glass by 0.6 to 1.2 V, depending on the layer, so only the mean of many is a prediction. A state's shares are as the DFT code divides it among the atoms, and another division would give other shares.", "zero_of_the_shifts": "The blank only adds HfO₂ to HfO₂, which should shift nothing, yet its vacuum step lies 0.26 ± 0.05 V from that of the stack with no layer, for an unknown cause. So the zero of these shifts is unsure by about that much, and those from the blank were mostly more negative than the measured ones.", "threshold_shift_of_all_cells_V": {"mean": -0.326, "standard_error": 0.084, "cells": 125, "mean_from_the_stack_with_no_layer": -0.053}, "r2SCAN": {"vacuum_step_hafnia_less_silica_eV": -1.006, "slab_gap_eV": 2.79, "highest_filled_state_shares": {"Si": 0.0, "O": 0.95, "Hf": 0.05, "La": 0.0, "Mo": 0.0}, "lowest_empty_state_shares": {"Si": 0.0, "O": 0.41, "Hf": 0.05, "La": 0.0, "Mo": 0.54}, "threshold_shift_V": -0.398, "largest_force_left_eV_per_angstrom": 0.114, "dopants": {"La": {"effective_coordination_number": 5.65, "oxygen_bond_angstrom": 2.421, "share_of_its_oxygens_on_Si": 0.0, "share_of_its_oxygens_on_Hf": 0.77}, "Mo": {"effective_coordination_number": 3.78, "oxygen_bond_angstrom": 1.761, "share_of_its_oxygens_on_Si": 0.08, "share_of_its_oxygens_on_Hf": 0.54}}, "Si_O_Si_bridges": 47, "oxygens_on_one_Si": 2, "O_O_bonds": 0}, "structure_from_the_learned_potentials": {"cell_angstrom": [10.5, 10.5, 30.0], "elements": "Si O Si O O Si Si O Si O O O O Si O Si O O O O Si O Si O O Si Si Si O O O O Si O O Si O O O Si O O O Si O Si O O O O O O O Si Si O O O O O O O Si Si Si O Si O O Si O O O Hf O O O Hf Hf O Hf O O O O O O O O O O Hf O O O Hf O O O Hf O O O O O Hf O O O Hf O Hf O Hf Hf O Hf O O O O O Hf Hf O Hf Hf O O O Hf O Hf Hf O O Hf O O O Hf O Hf Hf O O O La Mo Mo O O O O O Mo Mo O Mo O O Mo O O O O O La O O O O O", "tags": "00001100011011111111101000011110101011010100110101001100111000000000110012211121221212212221111111212211222122122122121112221111221221122122211111111111111111111111111111111", "positions_angstrom": [[4.75, 7.036, 8.388], [2.42, 5.132, 5.642], [0.911, 1.338, 5.907], [9.968, 1.146, 5.138], [8.089, 0.643, 11.694], [7.286, 5.624, 9.018], [4.015, 5.354, 6.02], [6.361, 6.863, 8.598], [9.177, 10.267, 5.571], [10.292, 8.142, 9.65], [5.182, 1.131, 11.425], [8.077, 5.046, 7.74], [2.414, 2.985, 12.199], [3.949, 0.577, 10.505], [6.318, 4.658, 9.912], [0.157, 8.117, 11.249], [2.838, 4.872, 10.406], [9.743, 6.995, 12.019], [4.469, 0.695, 8.983], [2.229, 8.721, 9.0], [1.691, 4.627, 9.224], [4.184, 5.686, 7.628], [2.98, 8.31, 10.377], [8.884, 2.545, 7.852], [4.571, 6.675, 5.231], [6.017, 2.934, 5.994], [1.333, 4.062, 6.235], [6.771, 1.464, 11.159], [1.768, 7.77, 11.34], [4.023, 9.115, 15.218], [3.726, 9.562, 11.04], [9.097, 10.41, 7.211], [1.431, 2.322, 11.081], [2.568, 8.235, 5.251], [4.751, 4.505, 12.11], [8.727, 3.839, 6.879], [10.234, 9.59, 11.757], [6.954, 1.3, 9.544], [7.56, 3.459, 5.79], [8.226, 6.601, 11.551], [10.188, 4.301, 6.242], [6.958, 2.955, 11.712], [1.618, 2.688, 5.401], [0.97, 7.788, 8.603], [1.211, 6.151, 8.835], [9.644, 0.501, 11.224], [4.386, 8.223, 7.327], [0.159, 1.633, 11.801], [6.209, 0.022, 7.246], [9.747, 0.669, 9.617], [0.701, 8.116, 7.069], [10.209, 9.089, 5.05], [0.844, 3.456, 10.044], [3.13, 4.438, 11.97], [6.171, 10.5, 5.616], [0.667, 1.459, 7.506], [8.418, 6.183, 10.014], [1.969, 7.522, 16.71], [4.116, 7.26, 9.871], [5.818, 1.536, 5.155], [7.659, 10.104, 5.041], [1.819, 3.884, 7.757], [4.148, 8.184, 5.705], [5.887, 1.155, 8.356], [1.2, 8.951, 5.765], [4.926, 4.071, 5.602], [9.696, 1.158, 8.097], [5.078, 9.391, 5.115], [10.077, 4.153, 13.182], [6.283, 4.399, 11.533], [1.77, 10.483, 5.776], [5.759, 2.565, 7.565], [9.532, 4.741, 17.865], [4.364, 2.506, 24.535], [0.364, 9.509, 22.947], [9.629, 4.245, 21.102], [5.431, 4.372, 17.127], [8.018, 7.789, 18.881], [7.03, 7.756, 23.432], [1.333, 9.649, 19.131], [4.367, 6.004, 24.534], [3.221, 0.756, 24.957], [9.176, 6.457, 20.021], [5.663, 7.754, 24.904], [6.885, 0.494, 21.217], [0.366, 6.008, 22.946], [5.614, 9.508, 22.948], [6.809, 6.1, 19.133], [0.411, 4.256, 24.901], [8.14, 2.506, 23.143], [8.142, 6.006, 23.141], [9.788, 2.723, 17.457], [6.913, 7.728, 21.27], [7.986, 2.98, 16.496], [9.218, 0.786, 17.7], [5.57, 6.059, 20.781], [4.257, 5.657, 15.029], [9.494, 0.888, 20.888], [8.47, 4.256, 24.954], [0.344, 5.943, 20.909], [5.612, 2.507, 22.948], [3.222, 7.757, 24.956], [8.825, 1.068, 14.7], [1.24, 7.797, 21.213], [0.361, 2.505, 22.944], [9.616, 2.505, 24.531], [3.22, 4.256, 24.959], [4.148, 0.137, 20.29], [5.662, 4.255, 24.904], [9.618, 9.505, 24.535], [6.591, 0.217, 16.22], [9.615, 6.005, 24.532], [0.414, 0.757, 24.904], [8.182, 4.615, 19.731], [1.779, 4.256, 23.431], [2.892, 9.507, 23.144], [5.719, 9.327, 20.915], [5.614, 6.005, 22.947], [9.036, 9.295, 19.756], [6.179, 7.864, 14.758], [1.674, 4.209, 21.15], [8.472, 0.758, 24.959], [4.366, 9.506, 24.533], [7.029, 0.756, 23.433], [4.087, 5.152, 19.8], [0.32, 9.739, 20.771], [5.706, 8.898, 16.565], [6.839, 4.473, 21.208], [2.889, 2.507, 23.146], [2.893, 6.005, 23.144], [2.527, 4.142, 19.225], [5.662, 0.758, 24.906], [1.779, 0.755, 23.429], [0.402, 6.078, 17.252], [6.532, 9.394, 19.016], [8.141, 9.506, 23.151], [1.781, 7.756, 23.43], [1.467, 0.88, 21.312], [8.472, 7.753, 24.958], [0.413, 7.757, 24.903], [7.028, 4.256, 23.43], [6.127, 1.553, 18.732], [8.01, 0.628, 19.53], [0.157, 2.479, 20.843], [6.3, 10.241, 13.425], [4.696, 7.256, 17.398], [8.605, 2.677, 19.25], [9.501, 9.556, 16.224], [7.344, 1.702, 15.389], [4.49, 0.964, 18.768], [2.473, 1.253, 10.438], [1.331, 10.194, 15.902], [2.586, 4.874, 17.241], [7.53, 8.207, 16.971], [0.236, 5.976, 15.177], [2.285, 8.796, 15.399], [0.779, 4.533, 14.273], [1.359, 5.937, 19.119], [4.281, 5.545, 16.709], [4.187, 10.143, 17.602], [2.285, 5.138, 13.239], [7.052, 8.728, 13.475], [4.385, 7.791, 20.687], [0.814, 2.862, 18.916], [1.564, 8.255, 13.967], [7.32, 5.444, 12.264], [6.3, 2.449, 14.293], [2.776, 8.055, 19.073], [8.662, 8.881, 14.129], [9.84, 7.602, 17.682], [7.285, 7.936, 11.788], [3.449, 2.381, 18.626], [0.594, 3.364, 15.663]]}, "structure_after_r2SCAN": {"cell_angstrom": [10.5, 10.5, 30.0], "elements": "Si O Si O O Si Si O Si O O O O Si O Si O O O O Si O Si O O Si Si Si O O O O Si O O Si O O O Si O O O Si O Si O O O O O O O Si Si O O O O O O O Si Si Si O Si O O Si O O O Hf O O O Hf Hf O Hf O O O O O O O O O O Hf O O O Hf O O O Hf O O O O O Hf O O O Hf O Hf O Hf Hf O Hf O O O O O Hf Hf O Hf Hf O O O Hf O Hf Hf O O Hf O O O Hf O Hf Hf O O O La Mo Mo O O O O O Mo Mo O Mo O O Mo O O O O O La O O O O O", "tags": "00001100011011111111101000011110101011010100110101001100111000000000110012211121221212212221111111212211222122122122121112221111221221122122211111111111111111111111111111111", "positions_angstrom": [[4.75, 7.036, 8.388], [2.42, 5.132, 5.642], [0.911, 1.338, 5.907], [9.968, 1.146, 5.138], [8.201, 0.588, 11.629], [7.35, 5.685, 9.038], [4.015, 5.354, 6.02], [6.361, 6.863, 8.598], [9.177, 10.267, 5.571], [10.309, 8.168, 9.649], [5.294, 1.104, 11.45], [8.077, 5.046, 7.74], [2.376, 3.278, 12.296], [4.007, 0.64, 10.554], [6.493, 4.626, 9.92], [0.221, 8.167, 11.231], [2.97, 4.889, 10.324], [9.804, 7.091, 12.037], [4.467, 0.756, 9.012], [2.228, 8.73, 9.002], [1.753, 4.655, 9.212], [4.184, 5.686, 7.628], [3.005, 8.351, 10.374], [8.884, 2.545, 7.852], [4.571, 6.675, 5.231], [6.017, 2.934, 5.994], [1.333, 4.062, 6.235], [6.871, 1.445, 11.145], [1.813, 7.787, 11.352], [4.804, 10.376, 15.362], [3.73, 9.62, 11.014], [9.097, 10.41, 7.211], [1.492, 2.482, 11.182], [2.568, 8.235, 5.251], [4.906, 4.432, 12.031], [8.727, 3.839, 6.879], [10.417, 9.671, 11.718], [6.988, 1.28, 9.523], [7.56, 3.459, 5.79], [8.247, 6.757, 11.637], [10.188, 4.301, 6.242], [7.114, 2.922, 11.717], [1.618, 2.688, 5.401], [0.97, 7.788, 8.603], [1.231, 6.164, 8.839], [9.776, 0.561, 11.208], [4.386, 8.223, 7.327], [0.215, 1.732, 11.823], [6.209, 0.022, 7.246], [9.837, 0.707, 9.611], [0.701, 8.116, 7.069], [10.209, 9.089, 5.05], [0.892, 3.55, 10.086], [3.3, 4.572, 11.91], [6.171, 10.5, 5.616], [0.667, 1.459, 7.506], [8.364, 6.425, 10.056], [2.799, 8.691, 16.721], [4.136, 7.297, 9.871], [5.818, 1.536, 5.155], [7.659, 10.104, 5.041], [1.819, 3.884, 7.757], [4.148, 8.184, 5.705], [5.887, 1.155, 8.356], [1.2, 8.951, 5.765], [4.926, 4.071, 5.602], [9.696, 1.158, 8.097], [5.078, 9.391, 5.115], [10.502, 4.952, 13.626], [6.458, 4.383, 11.538], [1.77, 10.483, 5.776], [5.759, 2.565, 7.565], [10.409, 5.967, 17.953], [5.38, 3.831, 24.683], [1.38, 10.834, 23.094], [10.603, 5.513, 21.179], [6.21, 5.754, 16.713], [8.992, 9.097, 18.98], [8.046, 9.081, 23.58], [2.387, 10.978, 19.304], [5.383, 7.33, 24.682], [4.237, 2.082, 25.105], [10.156, 7.749, 20.101], [6.679, 9.079, 25.052], [7.91, 1.807, 21.372], [1.382, 7.333, 23.094], [6.63, 10.833, 23.096], [7.761, 7.416, 19.261], [1.427, 5.581, 25.049], [9.156, 3.831, 23.291], [9.158, 7.331, 23.289], [10.629, 3.914, 17.631], [7.883, 9.035, 21.436], [8.952, 4.158, 16.416], [10.063, 1.973, 17.752], [6.536, 7.378, 20.912], [4.61, 7.114, 14.941], [10.53, 2.232, 20.891], [9.486, 5.581, 25.102], [1.296, 7.234, 21.042], [6.628, 3.832, 23.096], [4.238, 9.082, 25.104], [9.4, 2.109, 14.543], [2.21, 9.087, 21.333], [1.377, 3.83, 23.092], [10.632, 3.83, 24.679], [4.236, 5.582, 25.107], [5.179, 1.554, 20.524], [6.678, 5.58, 25.052], [10.635, 10.83, 24.683], [7.33, 1.488, 16.265], [10.631, 7.33, 24.68], [1.43, 2.082, 25.051], [9.131, 5.901, 19.854], [2.795, 5.581, 23.578], [3.908, 10.832, 23.292], [6.704, 10.647, 21.075], [6.631, 7.33, 23.095], [10.058, 10.554, 19.898], [6.86, 8.614, 15.13], [2.665, 5.538, 21.277], [9.489, 2.083, 25.107], [5.382, 10.831, 24.681], [8.045, 2.081, 23.581], [5.026, 6.468, 19.928], [1.321, 11.04, 20.895], [6.47, 10.143, 16.644], [7.812, 5.807, 21.352], [3.906, 3.832, 23.294], [3.909, 7.33, 23.292], [3.481, 5.445, 19.32], [6.678, 2.083, 25.054], [2.795, 2.08, 23.577], [1.255, 7.318, 17.354], [7.572, 10.7, 19.229], [9.157, 10.832, 23.298], [2.797, 9.081, 23.578], [2.487, 2.188, 21.472], [9.488, 9.078, 25.106], [1.429, 9.082, 25.05], [8.044, 5.581, 23.578], [7.042, 2.79, 18.817], [8.961, 1.888, 19.646], [1.236, 3.771, 21.012], [6.676, 10.733, 13.574], [5.466, 8.511, 17.477], [9.373, 3.96, 19.286], [10.146, 10.778, 16.083], [8.105, 2.928, 15.396], [5.405, 2.236, 18.925], [2.6, 1.436, 10.616], [1.96, 11.143, 15.558], [3.443, 6.108, 17.337], [8.326, 9.564, 17.085], [1.136, 6.86, 15.311], [3.107, 9.828, 15.293], [1.406, 5.31, 14.457], [2.245, 7.209, 19.208], [4.979, 6.901, 16.58], [5.11, 11.312, 17.852], [2.778, 5.528, 13.164], [7.544, 9.277, 13.642], [5.38, 9.128, 20.758], [1.728, 4.157, 19.05], [2.699, 9.127, 13.81], [7.416, 5.502, 12.248], [7.0, 3.667, 14.354], [3.717, 9.281, 19.171], [9.173, 9.651, 14.158], [10.673, 8.872, 17.651], [7.444, 8.103, 12.144], [4.39, 3.678, 18.741], [1.418, 4.179, 15.857]]}, "run_times": ["melt and quench of 2 cells with the learned potential PET-MAD, 64 runs (173 atoms): 2,351 to 5,609 s each on 4 vCPUs (AMD EPYC, Intel Xeon).", "r²SCAN relaxation, 127 runs (173 atoms): 161 to 933 s each on 16 vCPUs (AMD EPYC, Intel Xeon).", "HSE06 single point, 4 runs (173 atoms): 524 to 1,061 s each on 16 vCPUs (AMD EPYC, Intel Xeon)."]}